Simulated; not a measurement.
{"formula": "Ca2Rh3IrSi4", "space_group": "P-4m2", "property": "Bader charges", "method": {"name": "r²SCAN, with Bader's analysis of the density", "program": "our DFT code", "known_error": "In our tests on over 100 crystals, our DFT code's and VASP's mean charges of an element differed by 0.01 e in the median, and by about 0.3 e at most, in perchlorates, where our DFT code's match a calculation with all the electrons."}, "notes": ["Sites are numbered by element in the order of the structure's list, and are given only where an element's atoms differ by 0.05 e or more.", "A Bader charge is not an oxidation state: in a salt it's usually smaller, and in an alloy it also counts how the atoms share the space.", "Our own script averages the atoms' charges, and gives any maximum of the density on a bond between two like atoms of a non-metal or metalloid to those atoms.", "Electrons between the atoms, as in an electride, count as an atom's unless the density has a maximum there.", "The values leave out spin–orbit coupling."], "structure": {"cell": {"a": 4.101, "c": 9.887}, "sites": [["Ca", "2g", 0, 0.5, 0.2516], ["Rh", "1a", 0, 0, 0], ["Rh", "2g", 0, 0.5, 0.6275], ["Ir", "1b", 0.5, 0.5, 0], ["Si", "1c", 0.5, 0.5, 0.5], ["Si", "1d", 0, 0, 0.5], ["Si", "2g", 0, 0.5, 0.8745]], "relaxed_in": "r²SCAN", "starting_structure": "a calculated one from the Alexandria database"}, "values": {"mean_charges_e": {"Ca": 1.42, "Rh": -1.31, "Ir": -1.69, "Si": 0.7}, "charges_of_unlike_sites_e": {"Rh1": -0.92, "Rh2": -1.51, "Si1": 0.62, "Si2": 0.62, "Si3": 0.77}, "mean_basin_volumes_Å3": {"Ca": 12.6, "Rh": 21.5, "Ir": 23.5, "Si": 13.3}}, "ground_state": {"method": "r²SCAN", "program": "our DFT code", "energy_above_hull_meV_per_atom": 82, "magnetic_order": "none"}, "run_times": {"this_property": ["Our DFT code, r²SCAN single point with Bader charges (10 atoms, 576 k-points): 48 s on 4 vCPUs (AMD EPYC)."]}}